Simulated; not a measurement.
{"material": "amorphous B₅₀Si₂₉Zn₁₄P₇ oxide", "family": "silicate glasses and oxynitrides", "design": {"base": "B", "second": "Si", "second_percent": 29, "third": "Zn", "third_percent": 14, "fourth": "P", "fourth_percent": 7, "nitrogen": 0}, "nominal_atomic_percent": {"B": 18.9, "O": 62.19, "P": 2.65, "Si": 10.96, "Zn": 5.29}, "method": "One cell of this glass, which learned potentials quenched from the melt and DFT then relaxed. One cell's values scatter about the glass's. Springs kept the hot anions from pairing. So fast a quench leaves more disorder than a real glass has, and the composition may really crystallise or unmix. VASP then calculated the cells in r²SCAN+rVV10 at one k-point, without spin. A cell counts as relaxed if no force is over 0.15 eV/Å. A learned potential proposes how the ions follow a strain or a field, and directions in which it slides are pinned. That can leave one cell's modulus a fifth too high. The moduli are Voigt's averages, an upper bound. Neighbours are counted within 1.32 times the cation's usual distance to its three nearest anions, and their means are over the cations. The mean bond length averages each kind of bond's median. The formation energy is from the elements' crystals and molecules, whose runs had their own cutoff and k-meshes, with no correction. The electrons' responses are plain r²SCAN's. The spectrum is of independent electrons on a finer mesh, with the empty bands raised by HSE06's shift. Tauc's line is fitted where α is 30,000 to 200,000 per cm, and no gap is given where it ends well below the cells' lowest transitions. The index is at 633 nm, from ε∞ in a finite field, with that spectrum's dispersion.", "check_against_measurements": {"summary": "Against measurements on dense films and bulk glasses of oxides and oxynitrides, this method's mean error, and its root-mean-square error in a change, were: density 1% low and 5% (45 cases); Young's modulus 18% low and 21% (29 cases); index 1% high and 3% (34 cases); dielectric constant κ 3% low and 37% (76 cases); Tauc gap 13% low and 23% (31 cases, and 1 with no value). Over amorphous materials of all sorts, they were 1% high and 2% for 50 bond lengths, and 1% high and 13% for 53 coordination numbers. No formation energy or thermal conductivity was compared.", "properties": {"density": {"bar": "met", "least_change_taken_as_resolved": "12%"}, "Young's modulus": {"bar": "missed, with an error in a change of 21% (23% among films), against a bar of 11% and 64% for predicting no change", "least_change_taken_as_resolved": "26%"}, "refractive index": {"bar": "missed, with an error in a change of 4.1% among films, against a bar of 3.5% and 19% for predicting no change", "least_change_taken_as_resolved": "7%"}, "dielectric constant κ": {"bar": "missed, with an error in a change of 37% (45% among films), against a bar of 15% and 90% for predicting no change", "least_change_taken_as_resolved": "57%"}, "Tauc gap": {"bar": "missed, with an error in a change of 23%, against a bar of 9% and 39% for predicting no change", "least_change_taken_as_resolved": "26%"}, "mean bond length": {"bar": "missed, with an error in a change of 2.7% among films, against a bar of 2% and 22% for predicting no change", "least_change_taken_as_resolved": "4%"}, "mean coordination number": {"bar": "missed, with an error in a change of 13% (15% among films), against a bar of 10% and 69% for predicting no change", "least_change_taken_as_resolved": "17%"}}}, "atoms_in_the_cell": {"B": 20, "O": 63, "P": 2, "Si": 11, "Zn": 6}, "density_g_per_cm3": 2.405, "mean_coordination": 3.538, "mean_bond_length_angstrom": 1.563, "formation_energy_ev_per_atom": -2.513, "static_dielectric_constant": 4.453, "refractive_index": 1.511, "tauc_gap_ev": 6.074, "electronic_dielectric_constant": 2.255, "hse06_gap_between_levels_at_gamma_ev": 5.611, "failures": ["It gave no elastic constants. They came out unstable, which this method's noise can cause."], "structure_from_the_learned_potential": {"cubic_cell_side_angstrom": 11.203, "positions_angstrom": {"B": [[10.39, 0.326, 1.689], [9.182, 4.076, 2.306], [5.134, 4.084, 11.081], [1.777, 10.931, 4.735], [5.303, 2.649, 3.897], [4.964, 8.451, 5.453], [2.104, 5.157, 2.562], [9.789, 0.388, 10.554], [0.282, 5.295, 6.463], [2.183, 2.044, 9.153], [4.492, 4.314, 2.24], [5.726, 7.576, 7.676], [9.545, 7.643, 4.565], [5.116, 7.347, 3.157], [2.116, 5.909, 0.022], [8.89, 1.633, 3.189], [11.165, 4.757, 4.054], [1.9, 11.1, 7.55], [2.114, 6.931, 6.55], [10.897, 10.559, 8.716]], "O": [[4.241, 7.386, 2.094], [4.115, 9.061, 0.119], [9.358, 0.136, 5.959], [3.215, 6.329, 6.056], [5.979, 7.277, 0.077], [6.068, 4.566, 10.291], [4.632, 4.757, 0.975], [11.132, 10.419, 1.605], [7.93, 1.086, 4.069], [4.573, 2.87, 10.752], [8.423, 2.822, 10.314], [4.052, 9.3, 6.008], [5.349, 3.432, 2.776], [10.948, 4.604, 5.419], [7.081, 1.069, 6.367], [5.893, 7.815, 6.262], [10.53, 7.727, 3.665], [6.215, 3.238, 7.622], [10.696, 3.666, 9.927], [7.501, 9.557, 8.119], [9.772, 3.95, 0.936], [9.969, 0.977, 0.549], [8.199, 8.424, 10.444], [8.611, 10.982, 10.21], [6.543, 9.726, 0.895], [10.313, 4.443, 3.132], [1.294, 5.622, 10.17], [7.288, 10.105, 5.107], [9.529, 8.289, 5.793], [8.85, 5.336, 10.196], [4.462, 10.59, 2.258], [4.49, 1.496, 6.719], [0.817, 10.027, 4.743], [2.213, 0.292, 5.986], [2.588, 1.302, 10.191], [0.847, 6.5, 6.232], [1.766, 5.491, 1.299], [8.406, 6.886, 4.313], [10.062, 9.487, 8.7], [1.955, 3.36, 9.172], [3.387, 4.746, 2.983], [8.162, 5.087, 2.284], [4.661, 8.209, 8.312], [6.625, 6.787, 8.195], [2.919, 10.362, 8.107], [7.961, 7.685, 1.807], [2.524, 3.021, 5.617], [2.093, 1.414, 7.877], [2.169, 8.038, 7.355], [4.628, 1.459, 3.854], [4.881, 0.349, 11.075], [9.972, 0.827, 2.914], [0.281, 4.777, 7.737], [3.26, 1.606, 1.549], [6.11, 6.427, 3.167], [5.853, 3.064, 5.052], [4.886, 8.258, 4.123], [3.222, 6.661, 10.948], [0.573, 10.643, 7.633], [10.86, 0.344, 9.642], [2.357, 0.216, 3.616], [1.302, 5.135, 3.682], [8.596, 2.829, 2.723]], "P": [[7.963, 0.22, 5.37], [9.343, 3.987, 10.69]], "Si": [[7.731, 6.47, 2.904], [3.482, 8.969, 7.504], [4.379, 7.502, 0.489], [8.509, 9.608, 9.315], [2.958, 1.759, 6.404], [3.675, 0.666, 2.821], [3.815, 1.547, 0.02], [5.947, 2.229, 6.461], [0.727, 4.433, 9.236], [5.015, 10.229, 0.78], [7.233, 8.306, 0.53]], "Zn": [[7.755, 8.703, 6.433], [7.139, 6.114, 9.821], [6.986, 3.174, 9.227], [2.866, 4.783, 5.107], [11.152, 9.307, 3.031], [10.6, 9.841, 6.065]]}}, "structure_relaxed_by_dft": {"cubic_cell_side_angstrom": 11.113, "positions_angstrom": {"B": [[10.386, 0.345, 1.759], [9.16, 4.187, 2.383], [4.986, 4.08, 10.93], [1.899, 10.765, 4.896], [5.361, 2.577, 3.81], [4.799, 8.29, 5.42], [2.161, 5.145, 2.614], [9.544, 0.226, 10.513], [0.14, 5.428, 6.482], [2.004, 2.211, 9.11], [4.556, 4.325, 2.218], [5.78, 7.446, 7.566], [9.57, 7.572, 4.465], [4.965, 7.319, 3.07], [1.986, 5.831, 0.056], [8.992, 1.76, 3.207], [11.097, 4.932, 4.05], [2.05, 11.04, 7.657], [2.208, 6.847, 6.711], [10.864, 10.468, 8.725]], "O": [[4.141, 7.371, 1.97], [3.92, 8.958, 11.075], [9.317, 11.11, 5.759], [3.315, 6.239, 6.234], [5.859, 7.219, 11.034], [5.84, 4.446, 9.981], [4.738, 4.814, 0.963], [0.149, 10.443, 1.738], [8.009, 0.922, 3.798], [4.244, 2.945, 10.732], [8.181, 2.742, 10.482], [3.961, 9.158, 6.064], [5.359, 3.362, 2.688], [10.732, 4.803, 5.383], [6.911, 0.711, 5.975], [5.815, 7.673, 6.133], [10.567, 7.681, 3.58], [6.86, 2.957, 7.388], [10.435, 3.555, 9.855], [7.42, 9.404, 7.765], [9.71, 3.782, 1.043], [9.542, 0.615, 0.683], [8.086, 8.371, 10.166], [8.403, 10.919, 9.864], [6.349, 9.727, 0.563], [10.311, 4.761, 3.033], [1.041, 5.577, 10.213], [7.43, 9.771, 4.687], [9.584, 8.037, 5.774], [8.674, 5.243, 10.324], [4.383, 10.468, 2.122], [4.625, 1.638, 6.791], [0.931, 9.863, 4.951], [2.365, 0.284, 6.1], [2.128, 1.608, 10.308], [0.963, 6.476, 6.272], [1.76, 5.426, 1.361], [8.348, 6.972, 4.144], [9.968, 9.459, 8.438], [1.699, 3.484, 8.85], [3.465, 4.757, 2.994], [8.094, 5.143, 2.181], [4.796, 8.101, 8.311], [6.71, 6.633, 8.002], [3.049, 10.279, 8.231], [7.802, 7.744, 1.637], [2.579, 2.987, 5.604], [2.296, 1.446, 7.955], [2.24, 7.905, 7.591], [4.694, 1.376, 3.804], [4.478, 0.398, 10.849], [10.179, 1.157, 2.864], [10.998, 5.004, 7.767], [3.104, 1.596, 1.665], [6.03, 6.48, 3.083], [5.953, 2.996, 4.944], [4.577, 8.11, 4.099], [3.114, 6.511, 10.785], [0.71, 10.639, 7.741], [10.75, 0.18, 9.787], [2.445, 0.087, 3.742], [1.39, 5.149, 3.768], [8.638, 3.028, 3.071]], "P": [[7.972, 0.011, 5.061], [9.165, 3.871, 10.75]], "Si": [[7.637, 6.542, 2.757], [3.546, 8.864, 7.623], [4.261, 7.417, 0.36], [8.37, 9.525, 8.998], [3.082, 1.788, 6.453], [3.658, 0.6, 2.837], [3.482, 1.624, 0.09], [6.136, 2.099, 6.303], [0.455, 4.491, 9.174], [4.794, 10.172, 0.582], [7.085, 8.305, 0.323]], "Zn": [[7.707, 8.417, 6.12], [7.033, 5.968, 9.684], [6.919, 3.029, 9.165], [2.906, 4.774, 5.164], [0.199, 9.3, 3.154], [10.538, 9.638, 6.201]]}}, "run_times": ["melt and quench on the learned potential PET-MAD-S 1.6 (with VASP's single points, to correct its pressure), 6 runs (97 to 102 atoms): 6,932 to 7,631 s each on 4 vCPUs (AMD EPYC).", "r²SCAN+rVV10 relaxation in VASP, 6 runs (97 to 102 atoms): 657 to 2,214 s each on 16 vCPUs (AMD EPYC, Intel Xeon).", "r²SCAN response to a field in VASP, 4 runs (101 to 102 atoms): 1,015 to 1,753 s each on 16 vCPUs (AMD EPYC, Intel Xeon).", "r²SCAN response to a field in VASP (again, by damped steps, as the Born charges had missed their sum rule), 3 runs (101 to 102 atoms): 1,061 to 2,801 s each on 16 vCPUs (AMD EPYC, Intel Xeon).", "r²SCAN+rVV10 force constants in VASP, 4 runs (101 to 102 atoms): 840 to 1,342 s each on 16 vCPUs (AMD EPYC, Intel Xeon).", "r²SCAN+rVV10 elastic constants in VASP, 4 runs (97 to 101 atoms): 1,995 to 2,728 s each on 16 vCPUs (AMD EPYC, Intel Xeon).", "HSE06 levels in VASP, 4 runs (101 to 102 atoms): 131 to 388 s each on 16 vCPUs (AMD EPYC, Intel Xeon).", "r²SCAN optical spectrum in VASP, 4 runs (101 to 102 atoms): 517 to 909 s each on 16 vCPUs (AMD EPYC, Intel Xeon).", "r²SCAN+rVV10 elastic constants in VASP, with no result, 2 runs: 2,235 to 2,305 s each on 16 vCPUs (AMD EPYC)."]}